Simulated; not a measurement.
{"material": "amorphous SiO₂/largely crystalline HfO₂ with an oxide layer of 75% Mo and 25% La", "family": "dipole layers between amorphous silica and largely crystalline hafnia", "design": {"dopant": "Mo", "codopant": "La", "share": 25}, "added_cations_1e14_per_cm2": {"La": 1.81, "Mo": 5.44}, "method": "Learned potentials made this structure. NEP89 quenched the two films, and PET-MAD relaxed them, and then, with every mass set to 25 u, melted the middle of the stack at 5000 K, held it at 3200 K for 4.5 ps, cooled it to 1400 K in 9 ps and then to 100 K, and relaxed it. r²SCAN at 500 eV (PAW, Γ point, dipole correction) then relaxed it for up to 12 steps, towards 0.12 eV/Å. Atoms tagged 0 stayed where the potentials put them, and those tagged 2 moved as one body. The undoped stacks' and crystalline oxides' values were calculated beforehand in the DFT code, with the same PAW files. A threshold shift is the vacuum step of a blank, which is the same stack with a layer of HfO₂, less this stack's.", "check_against_measurements": "This method missed its check: for six elements, differences between mean shifts were 0.32 V off, where 0.25 was allowed and predicting no change gives 0.44. That supports a large change's direction, and not its size. The other quantities are unchecked. No measured shift was compared for Mo.", "limits": "There is no silicon channel, gate metal or fixed charge, and the layer was put at the interface by hand. The potentials have no explicit long-range electrostatics. PET-MAD's energies favour large dipoles more than r²SCAN's do, so it probably exaggerates differences between layers. The slab's free faces can set its gap. The melt's height is fixed by an assumed volume for each oxide, which the added thickness mostly repeats.", "note": "This is one small glass. Its step scatters from glass to glass by 0.6 to 1.2 V, depending on the layer, so only the mean of many is a prediction. A state's shares are as the DFT code divides it among the atoms, and another division would give other shares.", "zero_of_the_shifts": "The blank only adds HfO₂ to HfO₂, which should shift nothing, yet its vacuum step lies 0.26 ± 0.05 V from that of the stack with no layer, for an unknown cause. So the zero of these shifts is unsure by about that much, and those from the blank were mostly more negative than the measured ones.", "threshold_shift_of_all_cells_V": {"mean": -0.326, "standard_error": 0.084, "cells": 125, "mean_from_the_stack_with_no_layer": -0.053}, "r2SCAN": {"vacuum_step_hafnia_less_silica_eV": -1.079, "slab_gap_eV": 2.447, "highest_filled_state_shares": {"O": 0.96, "Si": 0.0, "Hf": 0.04, "Mo": 0.0, "La": 0.0}, "lowest_empty_state_shares": {"O": 0.4, "Si": 0.0, "Hf": 0.02, "Mo": 0.57, "La": 0.02}, "threshold_shift_V": -0.349, "largest_force_left_eV_per_angstrom": 0.073, "dopants": {"La": {"effective_coordination_number": 4.29, "oxygen_bond_angstrom": 2.368, "share_of_its_oxygens_on_Si": 0.56, "share_of_its_oxygens_on_Hf": 0.33}, "Mo": {"effective_coordination_number": 3.81, "oxygen_bond_angstrom": 1.78, "share_of_its_oxygens_on_Si": 0.17, "share_of_its_oxygens_on_Hf": 0.46}}, "Si_O_Si_bridges": 43, "oxygens_on_one_Si": 10, "O_O_bonds": 0}, "structure_from_the_learned_potentials": {"cell_angstrom": [10.5, 10.5, 31.0], "elements": "O Si Si Si O O O Si O O O Si Si O Si O Si Si Si O Si O O Si O O O Si Si O O O O O Si O O Si O O Si O O O O Si O O Si O O O O Si O Si O O O Si Si O O Si O O O O O O O O O O O O O O O Hf O O O Hf O O O Hf O O Hf O Hf O O O O Hf O O O Hf O O Hf O O Hf Hf Hf O O O Hf O Hf O O O O O Hf Hf Hf Hf O O O Hf Hf O O Hf O O O Hf Hf Hf O Hf O O O O Mo O O O O O O La O O O O O Mo O Mo O Mo O O Mo O Mo O La O O O", "tags": "00111100000110111001000110100110001110100111110011010100111110001101111012212111111212121221211121122221122121122121221212122111122212221121222111111111111111111111111111111", "positions_angstrom": [[3.377, 3.662, 6.145], [4.443, 4.417, 7.129], [7.233, 6.678, 9.253], [6.882, 3.147, 15.427], [5.73, 7.422, 19.494], [3.565, 7.064, 11.595], [4.053, 10.207, 8.594], [3.452, 9.07, 7.591], [10.32, 10.194, 5.958], [0.429, 7.787, 7.242], [9.6, 4.135, 7.456], [3.325, 8.592, 12.137], [4.293, 0.356, 10.028], [0.727, 4.237, 5.501], [6.005, 5.801, 16.493], [3.617, 1.849, 10.198], [0.506, 7.95, 11.63], [1.226, 7.245, 8.59], [0.24, 4.218, 8.575], [4.874, 6.378, 15.37], [5.361, 7.169, 7.073], [0.87, 9.965, 8.413], [9.397, 2.346, 5.468], [8.546, 9.132, 10.643], [0.582, 1.26, 10.367], [4.699, 8.564, 6.686], [7.753, 1.575, 11.833], [9.644, 3.925, 5.869], [10.428, 0.563, 9.088], [1.729, 8.738, 12.351], [9.088, 10.28, 9.634], [4.219, 6.012, 7.006], [7.773, 5.666, 8.101], [6.551, 6.678, 6.081], [0.563, 2.621, 11.296], [5.654, 3.42, 10.764], [0.067, 3.723, 10.118], [0.819, 9.331, 6.913], [5.42, 0.78, 12.747], [2.749, 7.837, 8.428], [1.814, 3.294, 6.348], [8.272, 7.802, 9.736], [5.777, 9.454, 15.808], [8.773, 9.22, 15.424], [5.257, 5.219, 12.568], [3.732, 5.543, 12.119], [6.019, 4.172, 6.736], [0.948, 5.666, 8.686], [6.553, 0.522, 11.641], [5.865, 0.637, 10.162], [9.992, 1.498, 7.835], [9.657, 8.788, 11.775], [1.41, 1.772, 5.937], [4.157, 3.384, 10.115], [2.364, 9.515, 6.462], [7.235, 5.285, 6.591], [0.12, 0.882, 16.163], [1.896, 2.604, 12.188], [0.765, 7.748, 10.061], [8.341, 2.768, 12.737], [6.392, 4.667, 11.529], [4.112, 3.984, 8.653], [5.928, 7.349, 8.601], [10.37, 1.303, 6.254], [6.759, 5.842, 10.525], [9.91, 2.746, 12.444], [1.483, 3.366, 7.946], [7.249, 9.55, 11.508], [3.738, 9.782, 11.129], [7.713, 4.186, 12.258], [3.317, 4.489, 10.967], [8.346, 4.826, 5.475], [5.285, 2.811, 15.138], [3.406, 5.363, 23.715], [10.405, 0.112, 23.712], [3.374, 9.352, 19.879], [6.905, 7.89, 23.525], [10.397, 1.123, 19.999], [8.775, 10.12, 18.132], [1.696, 0.052, 20.319], [6.902, 4.912, 20.192], [1.685, 6.792, 21.973], [1.66, 9.318, 21.862], [10.406, 3.889, 25.1], [8.91, 3.921, 21.02], [8.654, 2.595, 25.472], [0.716, 3.61, 18.649], [1.655, 1.226, 23.994], [1.51, 3.945, 21.189], [5.154, 7.848, 25.48], [3.406, 3.888, 25.097], [3.357, 1.45, 19.983], [5.157, 1.225, 23.994], [5.011, 3.988, 21.289], [3.95, 8.214, 17.407], [4.096, 8.651, 13.575], [3.404, 2.637, 23.511], [5.072, 0.208, 20.339], [5.109, 6.651, 21.801], [1.659, 5.036, 25.531], [3.405, 0.11, 23.709], [8.655, 6.481, 24.012], [1.655, 2.595, 25.465], [0.512, 8.566, 16.959], [0.006, 7.826, 21.399], [8.656, 10.292, 25.528], [10.406, 5.365, 23.719], [5.766, 8.762, 17.912], [10.404, 9.145, 25.107], [8.462, 0.3, 20.134], [2.075, 10.431, 17.948], [5.155, 2.594, 25.466], [10.398, 2.64, 23.513], [6.909, 8.009, 21.23], [5.156, 5.034, 25.53], [10.418, 2.65, 21.424], [10.396, 7.892, 23.526], [8.653, 7.849, 25.487], [0.246, 4.766, 14.856], [6.904, 2.638, 23.512], [3.301, 4.203, 19.453], [8.655, 1.228, 23.997], [6.899, 3.084, 21.397], [5.158, 6.477, 24.008], [6.907, 3.887, 25.1], [0.747, 8.736, 19.641], [1.663, 1.484, 21.891], [0.088, 5.961, 20.114], [2.25, 8.053, 18.328], [3.406, 9.144, 25.104], [6.907, 5.364, 23.717], [1.657, 10.29, 25.525], [4.921, 5.604, 19.876], [5.154, 10.29, 25.526], [1.653, 7.849, 25.479], [8.657, 5.036, 25.532], [3.378, 8.013, 21.485], [3.315, 2.895, 21.377], [6.906, 9.143, 25.106], [6.796, 9.599, 19.81], [1.656, 6.478, 24.008], [6.906, 0.11, 23.712], [3.403, 7.888, 23.523], [8.643, 6.73, 21.877], [8.825, 9.252, 21.305], [5.436, 8.068, 14.769], [3.105, 6.766, 19.813], [8.834, 4.917, 18.21], [5.178, 9.211, 21.701], [7.936, 2.646, 14.296], [5.151, 1.552, 21.895], [5.344, 5.09, 17.815], [5.156, 2.443, 17.706], [8.572, 1.538, 21.848], [1.56, 7.157, 15.03], [8.196, 7.227, 19.488], [0.34, 6.521, 12.442], [6.677, 7.262, 16.78], [1.939, 0.965, 16.514], [2.658, 2.504, 16.816], [9.745, 9.752, 16.682], [2.813, 5.164, 13.418], [8.664, 5.549, 19.752], [6.8, 1.733, 19.913], [2.761, 0.398, 15.095], [1.167, 5.885, 13.999], [7.154, 2.427, 16.841], [1.556, 4.925, 19.279], [5.15, 0.201, 18.237], [3.766, 2.072, 13.466], [1.642, 6.082, 17.906], [6.953, 4.78, 15.665], [6.775, 7.812, 13.81]]}, "structure_after_r2SCAN": {"cell_angstrom": [10.5, 10.5, 31.0], "elements": "O Si Si Si O O O Si O O O Si Si O Si O Si Si Si O Si O O Si O O O Si Si O O O O O Si O O Si O O Si O O O O Si O O Si O O O O Si O Si O O O Si Si O O Si O O O O O O O O O O O O O O O Hf O O O Hf O O O Hf O O Hf O Hf O O O O Hf O O O Hf O O Hf O O Hf Hf Hf O O O Hf O Hf O O O O O Hf Hf Hf Hf O O O Hf Hf O O Hf O O O Hf Hf Hf O Hf O O O O Mo O O O O O O La O O O O O Mo O Mo O Mo O O Mo O Mo O La O O O", "tags": "00111100000110111001000110100110001110100111110011010100111110001101111012212111111212121221211121122221122121122121221212122111122212221121222111111111111111111111111111111", "positions_angstrom": [[3.377, 3.662, 6.145], [4.443, 4.417, 7.129], [7.256, 6.71, 9.232], [6.748, 3.294, 15.355], [5.379, 7.677, 19.273], [3.635, 7.09, 11.634], [4.053, 10.207, 8.594], [3.452, 9.07, 7.591], [10.32, 10.194, 5.958], [0.429, 7.787, 7.242], [9.6, 4.135, 7.456], [3.301, 8.618, 12.12], [4.316, 0.362, 10.022], [0.727, 4.237, 5.501], [5.724, 5.943, 16.291], [3.689, 1.874, 10.243], [0.488, 7.91, 11.615], [1.226, 7.245, 8.59], [0.24, 4.218, 8.575], [4.674, 6.494, 15.121], [5.361, 7.169, 7.073], [0.87, 9.965, 8.413], [9.397, 2.346, 5.468], [8.551, 9.136, 10.636], [0.604, 1.273, 10.352], [4.699, 8.564, 6.686], [7.736, 1.598, 11.835], [9.644, 3.925, 5.869], [10.428, 0.563, 9.088], [1.702, 8.722, 12.315], [9.095, 10.311, 9.665], [4.219, 6.012, 7.006], [7.773, 5.666, 8.101], [6.551, 6.678, 6.081], [0.527, 2.632, 11.276], [5.752, 3.472, 10.694], [0.01, 3.722, 10.107], [0.819, 9.331, 6.913], [5.411, 0.782, 12.701], [2.749, 7.837, 8.428], [1.814, 3.294, 6.348], [8.296, 7.852, 9.661], [5.704, 9.679, 15.703], [8.478, 9.519, 15.192], [5.349, 5.221, 12.565], [3.822, 5.567, 12.147], [6.019, 4.172, 6.736], [0.948, 5.666, 8.686], [6.563, 0.524, 11.623], [5.894, 0.619, 10.133], [9.992, 1.498, 7.835], [9.635, 8.738, 11.776], [1.41, 1.772, 5.937], [4.231, 3.41, 10.116], [2.364, 9.515, 6.462], [7.235, 5.285, 6.591], [-0.162, 1.152, 15.86], [1.869, 2.707, 12.133], [0.749, 7.751, 10.046], [8.332, 2.79, 12.73], [6.467, 4.709, 11.494], [4.112, 3.984, 8.653], [5.928, 7.349, 8.601], [10.37, 1.303, 6.254], [6.815, 5.934, 10.55], [9.904, 2.689, 12.46], [1.483, 3.366, 7.946], [7.261, 9.557, 11.503], [3.716, 9.795, 11.1], [7.808, 4.22, 12.18], [3.418, 4.508, 10.992], [8.346, 4.826, 5.475], [5.163, 2.944, 15.008], [3.036, 5.671, 23.476], [10.035, 0.42, 23.473], [3.031, 9.639, 19.664], [6.534, 8.199, 23.286], [10.039, 1.403, 19.771], [8.501, 10.388, 17.9], [1.342, 0.344, 20.069], [6.544, 5.186, 19.957], [1.324, 7.084, 21.726], [1.284, 9.616, 21.609], [10.036, 4.197, 24.862], [8.557, 4.214, 20.779], [8.284, 2.904, 25.233], [0.346, 3.868, 18.452], [1.285, 1.534, 23.756], [1.14, 4.246, 20.977], [4.784, 8.156, 25.241], [3.036, 4.196, 24.859], [3.007, 1.74, 19.75], [4.787, 1.533, 23.756], [4.653, 4.275, 21.072], [3.622, 8.484, 17.168], [4.006, 8.802, 13.564], [3.034, 2.945, 23.272], [4.706, 0.485, 20.131], [4.746, 6.939, 21.569], [1.289, 5.344, 25.293], [3.035, 0.418, 23.47], [8.285, 6.789, 23.773], [1.284, 2.903, 25.226], [0.222, 8.839, 16.668], [-0.349, 8.115, 21.148], [8.286, 10.6, 25.29], [10.036, 5.673, 23.48], [5.425, 9.053, 17.718], [10.034, 9.453, 24.868], [8.106, 0.591, 19.875], [1.704, 10.731, 17.771], [4.785, 2.902, 25.228], [10.028, 2.949, 23.275], [6.55, 8.288, 20.994], [4.786, 5.343, 25.291], [10.055, 2.937, 21.187], [10.026, 8.2, 23.287], [8.282, 8.157, 25.248], [0.335, 4.662, 14.803], [6.534, 2.947, 23.273], [2.935, 4.468, 19.233], [8.285, 1.536, 23.758], [6.545, 3.372, 21.162], [4.787, 6.785, 23.769], [6.537, 4.196, 24.861], [0.42, 8.983, 19.386], [1.302, 1.783, 21.646], [-0.287, 6.246, 19.881], [1.901, 8.301, 18.069], [3.035, 9.452, 24.865], [6.537, 5.672, 23.478], [1.286, 10.599, 25.287], [4.554, 5.869, 19.656], [4.784, 10.598, 25.288], [1.282, 8.157, 25.24], [8.287, 5.345, 25.294], [3.013, 8.297, 21.248], [2.952, 3.183, 21.142], [6.535, 9.451, 24.867], [6.439, 9.882, 19.574], [1.285, 6.786, 23.77], [6.536, 0.418, 23.473], [3.033, 8.196, 23.284], [8.273, 7.03, 21.633], [8.484, 9.552, 21.038], [5.373, 8.22, 14.719], [2.76, 7.043, 19.582], [8.497, 5.227, 17.969], [4.833, 9.499, 21.479], [7.84, 2.756, 14.272], [4.772, 1.846, 21.664], [5.02, 5.298, 17.614], [4.854, 2.692, 17.522], [8.205, 1.835, 21.6], [1.493, 7.134, 14.986], [7.818, 7.518, 19.245], [0.362, 6.465, 12.39], [6.318, 7.454, 16.567], [1.647, 1.21, 16.287], [2.367, 2.755, 16.553], [9.462, 10.048, 16.433], [2.873, 5.172, 13.411], [8.296, 5.838, 19.514], [6.416, 2.013, 19.691], [2.547, 0.551, 14.96], [1.194, 5.837, 13.954], [6.941, 2.619, 16.797], [1.182, 5.189, 19.08], [4.77, 0.46, 18.02], [3.728, 2.094, 13.354], [1.29, 6.331, 17.701], [6.761, 4.935, 15.557], [6.679, 7.938, 13.726]]}, "run_times": ["melt and quench of 2 cells with the learned potential PET-MAD, 64 runs (173 atoms): 2,351 to 5,609 s each on 4 vCPUs (AMD EPYC, Intel Xeon).", "r²SCAN relaxation, 127 runs (173 atoms): 161 to 933 s each on 16 vCPUs (AMD EPYC, Intel Xeon).", "HSE06 single point, 4 runs (173 atoms): 524 to 1,061 s each on 16 vCPUs (AMD EPYC, Intel Xeon)."]}